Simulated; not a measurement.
{"formula": "PbSO4", "space_group": "Pnma", "property": "relaxed structure and ground state", "method": {"name": "r²SCAN", "program": "ABINIT 10.8.3", "in_general": "The crystal is relaxed with density functional theory in ABINIT, a plane-wave PAW code, using r²SCAN, a meta-GGA functional, with spin. DFT starts from a learned potential's guess (PET-MAD or PET-OMat) where that lies near the starting structure, and from the starting structure too where the guess goes far. A few collinear magnetic orders are tried wherever a moment survives, and the relaxation keeps the starting symmetry unless such an order lowers it. All this is at 0 K, for perfectly ordered crystals, without zero-point energy, spin–orbit coupling, a Hubbard U or long-range dispersion forces. ABINIT's PAW files are the JTH set, which was made with PBE.", "caveats": ["Spin–orbit coupling, which is left out, may narrow this gap. In our tests on 186 insulators with lead, pooled over methods from PBE and r²SCAN to hybrids and G₀W₀, it took 0.3 eV off the gap in the median, and up to 1.4.", "With this program's PAW files, the formation energies of some oxides, nitrides and fluorides lay 0.04 to 0.07 eV per atom from another program's in tests."]}, "values": {"volume_Å3_per_atom": 13.32, "density_g_per_cm3": 6.3, "formation_energy_eV_per_atom": -1.563, "band_gap_eV": 4.69, "least_direct_gap_eV": 4.94, "magnetic_order": "none"}, "structure": {"cell": {"a": 8.45, "b": 5.421, "c": 6.978}, "sites": [["Pb", "4c", 0.1901, 0.25, 0.1685], ["S", "4c", 0.0649, 0.25, 0.6822], ["O", "4c", 0.1959, 0.25, 0.5411], ["O", "4c", 0.4088, 0.25, 0.9086], ["O", "8d", 0.0812, 0.0267, 0.8062]], "relaxed_in": "r²SCAN", "starting_structure": "a measured one from the Crystallography Open Database", "before_relaxation": {"space_group": "Pnma", "cell": {"a": 8.48, "b": 5.398, "c": 6.958}, "sites": [["Pb", "4c", 0.1878, 0.25, 0.1672], ["S", "4c", 0.0638, 0.25, 0.6837], ["O", "4c", 0.1928, 0.25, 0.5474], ["O", "4c", 0.4079, 0.25, 0.9047], ["O", "8d", 0.0809, 0.0253, 0.809]]}}, "measured": ["Measured at an unlisted temperature: a = 8.480 Å, b = 5.398 Å and c = 6.958 Å (Antao, American Mineralogist, 2012; COD 9015524). The relaxed volume is 0.4% larger. In the measured cell, the relaxed fractional coordinates put every atom within 0.06 Å of its measured place."], "notes_on_the_results": {"notes": ["Relaxed PbSO₄: space group Pnma, 24 atoms in the primitive cell, 13.32 Å³ per atom, 6.30 g/cm³", "Neighbours: Pb has 10 O at 2.59 to 3.01 Å [2 more O at 3.29 Å]. S has 4 O (1 at 1.46, 1 at 1.48 and 2 at 1.49 Å). O1 has 1 S at 1.48 Å and 3 Pb (1 at 2.60 and 2 at 3.01 Å). O2 has 1 S at 1.46 Å and 1 Pb at 2.59 Å (S–O–Pb 161°). O3 has 1 S at 1.49 Å and 3 Pb (1 at 2.63, 1 at 2.75 and 1 at 2.95 Å).", "Formation energy: −1.563 eV per atom, from fcc Pb (space group Fm-3m), orthorhombic S₈ (space group Fddd) and O₂ molecules.", "Magnetism: no moments survive from a start with parallel spins.", "Band gap (r²SCAN): 4.69 eV, indirect, from a point near k = (0, 0.22, 0) to the zone-boundary point k = (0, 0.5, 0.5). The least direct gap is 4.94 eV, at the zone-boundary point k = (0, 0.5, 0.5). Spin–orbit coupling, which is left out, may narrow this gap. In our tests on 186 insulators with lead, pooled over methods from PBE and r²SCAN to hybrids and G₀W₀, it took 0.3 eV off the gap in the median, and up to 1.4. Here k is in the reciprocal axes of the conventional cell."]}, "run_times": {"this_calculation": ["ABINIT, r²SCAN single point (24 atoms, 16 k-points, spin-polarised, light settings): 8.3 min on 16 vCPUs (AMD EPYC).", "The learned potential PET-OMat, finite-difference Hessian to precondition DFT's relaxation, 2 runs (24 atoms): 8 to 10 s each on 4 vCPUs (Intel Xeon).", "ABINIT, r²SCAN relaxation, 2 runs (24 atoms): 28 min (72 k-points, 3 steps) and 29 min (16 k-points, 5 steps) on 16 vCPUs (AMD EPYC).", "ABINIT, r²SCAN single point with band energies (24 atoms, 36 k-points, bands at 80 k-points): 6.6 min on 16 vCPUs (AMD EPYC).", "Together these used 19 vCPU-hours."]}}